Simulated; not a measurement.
{"material": "amorphous SiO₂/largely crystalline HfO₂ with an oxide layer of 50% La and 50% Mg", "family": "dipole layers between amorphous silica and largely crystalline hafnia", "design": {"dopant": "La", "codopant": "Mg", "share": 50}, "added_cations_1e14_per_cm2": {"La": 3.63, "Mg": 3.63}, "method": "Learned potentials made this structure. NEP89 quenched the two films, and PET-MAD relaxed them, and then, with every mass set to 25 u, melted the middle of the stack at 5000 K, held it at 3200 K for 4.5 ps, cooled it to 1400 K in 9 ps and then to 100 K, and relaxed it. r²SCAN at 500 eV (PAW, Γ point, dipole correction) then relaxed it for up to 12 steps, towards 0.12 eV/Å. Atoms tagged 0 stayed where the potentials put them, and those tagged 2 moved as one body. The undoped stacks' and crystalline oxides' values were calculated beforehand in the DFT code, with the same PAW files. A threshold shift is the vacuum step of a blank, which is the same stack with a layer of HfO₂, less this stack's.", "check_against_measurements": "This method missed its check: for six elements, differences between mean shifts were 0.32 V off, where 0.25 was allowed and predicting no change gives 0.44. That supports a large change's direction, and not its size. The other quantities are unchecked.", "limits": "There is no silicon channel, gate metal or fixed charge, and the layer was put at the interface by hand. The potentials have no explicit long-range electrostatics. PET-MAD's energies favour large dipoles more than r²SCAN's do, so it probably exaggerates differences between layers. The slab's free faces can set its gap. The melt's height is fixed by an assumed volume for each oxide, which the added thickness mostly repeats.", "note": "This is one small glass. Its step scatters from glass to glass by 0.6 to 1.2 V, depending on the layer, so only the mean of many is a prediction. A state's shares are as the DFT code divides it among the atoms, and another division would give other shares.", "zero_of_the_shifts": "The blank only adds HfO₂ to HfO₂, which should shift nothing, yet its vacuum step lies 0.26 ± 0.05 V from that of the stack with no layer, for an unknown cause. So the zero of these shifts is unsure by about that much, and those from the blank were mostly more negative than the measured ones.", "threshold_shift_of_all_cells_V": {"mean": -0.512, "standard_error": 0.077, "cells": 128, "mean_from_the_stack_with_no_layer": -0.247}, "r2SCAN": {"vacuum_step_hafnia_less_silica_eV": -1.064, "slab_gap_eV": 4.529, "highest_filled_state_shares": {"O": 0.94, "Si": 0.01, "Hf": 0.03, "La": 0.02, "Mg": 0.01}, "lowest_empty_state_shares": {"O": 0.4, "Si": 0.0, "Hf": 0.6, "La": 0.0, "Mg": 0.0}, "threshold_shift_V": -0.554, "largest_force_left_eV_per_angstrom": 0.098, "dopants": {"La": {"effective_coordination_number": 5.73, "oxygen_bond_angstrom": 2.452, "share_of_its_oxygens_on_Si": 0.6, "share_of_its_oxygens_on_Hf": 0.4}, "Mg": {"effective_coordination_number": 4.73, "oxygen_bond_angstrom": 2.061, "share_of_its_oxygens_on_Si": 0.47, "share_of_its_oxygens_on_Hf": 0.59}}, "Si_O_Si_bridges": 42, "oxygens_on_one_Si": 12, "O_O_bonds": 0}, "structure_from_the_learned_potentials": {"cell_angstrom": [10.5, 10.5, 28.0], "elements": "O O O O Si O Si O O O O O Si O O Si Si Si O Si Si O O O Si O Si O O Si O O O Si O O O O O Si Si O O Si O O O O O Si Si O O O O O O Si Si O Si O O O Si Si O O Si O O Si O O Hf Hf O O O O O O O O O Hf Hf O Hf O Hf Hf Hf Hf O O Hf O Hf O O O O O O O O Hf Hf O Hf Hf Hf O O O Hf O O O O O O Hf O Hf O O O O O O Hf Hf O O O Hf O O O O Hf Hf La Mg O La O O Mg Mg O Mg O O O O O La O La", "tags": "101100001101111010111001000011101101111100010001011101000000111001010010112112121122211212111222212212111212222211222221211211111212212111122212111111111111111111", "positions_angstrom": [[3.292, 8.655, 9.578], [8.443, 6.073, 7.586], [8.659, 6.476, 13.011], [5.347, 0.072, 11.631], [9.724, 2.888, 8.068], [2.887, 0.908, 7.772], [4.263, 3.494, 6.74], [10.034, 6.24, 5.577], [0.886, 9.453, 9.766], [0.941, 1.715, 12.631], [4.219, 4.968, 6.073], [8.944, 6.359, 10.251], [3.702, 1.668, 8.928], [7.009, 7.728, 11.558], [1.689, 6.673, 12.7], [7.697, 0.242, 5.598], [0.181, 3.135, 12.559], [8.454, 5.959, 5.953], [6.879, 9.922, 9.629], [2.096, 5.46, 11.716], [4.742, 4.523, 13.242], [3.634, 6.554, 7.935], [2.22, 6.694, 5.771], [7.092, 1.853, 10.901], [1.938, 1.7, 6.686], [7.77, 4.581, 5.363], [6.352, 8.117, 5.857], [4.83, 7.526, 5.713], [4.93, 6.785, 10.29], [6.105, 0.63, 10.359], [7.74, 4.172, 9.702], [3.028, 2.708, 5.984], [8.921, 8.768, 8.719], [8.747, 5.328, 9.032], [8.655, 2.882, 6.88], [9.205, 1.999, 9.329], [5.873, 5.372, 12.339], [3.364, 4.664, 12.348], [2.903, 0.91, 10.197], [8.312, 2.804, 10.426], [7.491, 9.409, 8.241], [9.236, 10.458, 5.154], [0.541, 7.594, 7.671], [2.386, 9.798, 10.335], [6.641, 9.567, 5.125], [3.904, 3.24, 8.332], [10.012, 4.357, 8.702], [4.828, 7.742, 12.894], [6.643, 8.289, 7.44], [3.542, 7.035, 9.483], [8.621, 7.275, 11.564], [2.37, 9.598, 11.928], [7.672, 0.173, 7.232], [8.457, 6.025, 15.527], [0.144, 10.117, 7.439], [0.609, 8.67, 5.27], [5.844, 3.1, 6.569], [0.024, 8.908, 8.519], [0.727, 7.261, 6.071], [7.322, 1.73, 5.045], [8.472, 7.269, 14.475], [0.907, 4.339, 11.7], [2.423, 6.116, 10.249], [1.306, 0.767, 5.514], [0.179, 10.134, 5.808], [5.61, 6.866, 11.756], [0.671, 2.4, 7.487], [9.552, 8.537, 11.632], [3.73, 6.478, 6.337], [7.495, 7.1, 5.311], [5.233, 1.292, 9.179], [7.357, 3.101, 5.952], [10.15, 3.597, 17.151], [2.026, 2.133, 18.47], [7.347, 7.122, 22.527], [0.882, 3.715, 18.856], [4.461, 3.628, 17.327], [8.494, 1.872, 22.954], [7.735, 1.267, 15.943], [8.821, 3.623, 21.141], [4.758, 1.841, 19.279], [5.688, 0.36, 14.187], [3.244, 5.368, 22.952], [0.847, 3.619, 20.949], [0.808, 8.871, 22.907], [0.824, 0.278, 18.633], [8.761, 2.03, 17.524], [8.496, 8.87, 22.955], [5.927, 3.521, 18.769], [6.095, 3.624, 20.942], [2.976, 8.838, 16.235], [3.551, 1.765, 17.201], [1.034, 7.03, 18.772], [7.347, 3.622, 22.528], [3.25, 8.876, 22.951], [6.054, 8.873, 22.896], [4.686, 8.874, 21.421], [0.198, 8.89, 19.135], [9.938, 8.872, 21.432], [3.249, 1.872, 22.95], [7.304, 1.676, 18.856], [3.566, 3.622, 21.134], [9.15, 3.02, 11.827], [9.827, 8.125, 14.633], [7.584, 3.905, 17.656], [3.57, 7.123, 21.141], [2.223, 5.161, 18.623], [4.686, 1.874, 21.421], [7.35, 0.121, 22.528], [0.805, 1.874, 22.909], [9.938, 1.873, 21.433], [2.1, 3.621, 22.531], [5.993, 0.112, 18.848], [2.003, 4.497, 15.956], [8.819, 7.125, 21.136], [6.05, 5.373, 22.899], [2.1, 7.122, 22.532], [6.096, 7.121, 20.94], [0.849, 7.125, 20.948], [5.176, 5.364, 19.305], [3.57, 0.125, 21.134], [2.705, 7.474, 17.803], [5.105, 2.947, 13.243], [2.104, 0.122, 22.533], [5.254, 6.552, 16.938], [5.946, 7.203, 18.67], [2.702, 1.826, 15.438], [10.075, 1.925, 19.314], [4.834, 8.878, 15.746], [0.802, 5.376, 22.9], [0.089, 6.622, 17.083], [8.492, 5.375, 22.951], [4.683, 5.372, 21.423], [3.444, 5.514, 16.87], [6.054, 1.875, 22.895], [4.951, 8.888, 19.334], [10.118, 5.364, 19.294], [6.528, 10.023, 15.827], [10.27, 0.746, 17.035], [8.822, 0.122, 21.142], [0.848, 0.121, 20.952], [6.097, 0.121, 20.942], [8.882, 5.524, 17.453], [9.934, 5.375, 21.427], [3.503, 1.021, 13.278], [5.289, 7.07, 14.972], [7.108, 8.187, 14.587], [10.426, 9.921, 13.157], [10.421, 3.604, 14.101], [7.805, 6.72, 18.486], [2.893, 8.129, 13.217], [0.99, 2.854, 15.618], [2.246, 9.536, 14.503], [6.516, 9.461, 12.831], [2.514, 10.327, 17.583], [6.983, 9.301, 17.7], [2.859, 6.994, 15.311], [8.197, 0.118, 13.199], [5.219, 0.649, 17.016], [0.694, 5.982, 14.785], [4.721, 5.19, 14.696], [7.311, 2.073, 13.693]]}, "structure_after_r2SCAN": {"cell_angstrom": [10.5, 10.5, 28.0], "elements": "O O O O Si O Si O O O O O Si O O Si Si Si O Si Si O O O Si O Si O O Si O O O Si O O O O O Si Si O O Si O O O O O Si Si O O O O O O Si Si O Si O O O Si Si O O Si O O Si O O Hf Hf O O O O O O O O O Hf Hf O Hf O Hf Hf Hf Hf O O Hf O Hf O O O O O O O O Hf Hf O Hf Hf Hf O O O Hf O O O O O O Hf O Hf O O O O O O Hf Hf O O O Hf O O O O Hf Hf La Mg O La O O Mg Mg O Mg O O O O O La O La", "tags": "101100001101111010111001000011101101111100010001011101000000111001010010112112121122211212111222212212111212222211222221211211111212212111122212111111111111111111", "positions_angstrom": [[3.28, 8.694, 9.52], [8.443, 6.073, 7.586], [8.582, 6.514, 12.959], [5.276, 0.083, 11.55], [9.724, 2.888, 8.068], [2.887, 0.908, 7.772], [4.263, 3.494, 6.74], [10.034, 6.24, 5.577], [0.878, 9.481, 9.757], [0.865, 1.763, 12.515], [4.219, 4.968, 6.073], [8.888, 6.342, 10.238], [3.702, 1.673, 8.913], [6.931, 7.743, 11.5], [1.555, 6.726, 12.62], [7.697, 0.242, 5.598], [0.1, 3.178, 12.474], [8.454, 5.959, 5.953], [6.903, 9.923, 9.634], [1.986, 5.524, 11.638], [4.627, 4.58, 13.18], [3.634, 6.554, 7.935], [2.22, 6.694, 5.771], [7.024, 1.874, 10.837], [1.938, 1.7, 6.686], [7.77, 4.581, 5.363], [6.352, 8.117, 5.857], [4.83, 7.526, 5.713], [4.856, 6.775, 10.268], [6.073, 0.625, 10.304], [7.696, 4.16, 9.619], [3.028, 2.708, 5.984], [8.92, 8.757, 8.695], [8.733, 5.319, 9.014], [8.655, 2.882, 6.88], [9.189, 1.992, 9.316], [5.802, 5.408, 12.322], [3.272, 4.753, 12.264], [2.894, 0.947, 10.187], [8.255, 2.807, 10.367], [7.491, 9.409, 8.241], [9.236, 10.458, 5.154], [0.541, 7.594, 7.671], [2.384, 9.824, 10.302], [6.641, 9.567, 5.125], [3.904, 3.24, 8.332], [10.012, 4.357, 8.702], [4.731, 7.774, 12.836], [6.643, 8.289, 7.44], [3.489, 7.066, 9.456], [8.543, 7.298, 11.51], [2.356, 9.615, 11.887], [7.672, 0.173, 7.232], [8.321, 6.109, 15.446], [0.144, 10.117, 7.439], [0.609, 8.67, 5.27], [5.844, 3.1, 6.569], [0.024, 8.908, 8.519], [0.727, 7.261, 6.071], [7.322, 1.73, 5.045], [8.356, 7.346, 14.396], [0.817, 4.381, 11.612], [2.319, 6.186, 10.18], [1.306, 0.767, 5.514], [0.179, 10.134, 5.808], [5.534, 6.894, 11.724], [0.671, 2.4, 7.487], [9.47, 8.562, 11.539], [3.73, 6.478, 6.337], [7.495, 7.1, 5.311], [5.224, 1.239, 9.084], [7.357, 3.101, 5.952], [10.019, 3.718, 17.03], [1.908, 2.25, 18.327], [7.224, 7.235, 22.384], [0.764, 3.827, 18.718], [4.355, 3.723, 17.196], [8.372, 1.985, 22.812], [7.617, 1.356, 15.834], [8.698, 3.736, 20.999], [4.637, 1.947, 19.137], [5.593, 0.427, 14.077], [3.122, 5.481, 22.81], [0.724, 3.732, 20.807], [0.685, 8.984, 22.765], [0.713, 0.395, 18.482], [8.637, 2.148, 17.406], [8.373, 8.983, 22.813], [5.799, 3.637, 18.638], [5.973, 3.737, 20.8], [2.845, 8.929, 16.134], [3.45, 1.861, 17.082], [0.913, 7.14, 18.63], [7.224, 3.735, 22.386], [3.128, 8.988, 22.809], [5.932, 8.986, 22.754], [4.564, 8.987, 21.279], [0.086, 9.008, 18.973], [9.816, 8.986, 21.29], [3.127, 1.986, 22.808], [7.188, 1.77, 18.727], [3.443, 3.735, 20.992], [9.066, 3.058, 11.769], [9.704, 8.207, 14.553], [7.462, 4.001, 17.542], [3.448, 7.236, 20.999], [2.101, 5.266, 18.506], [4.563, 1.987, 21.279], [7.227, 0.234, 22.386], [0.683, 1.987, 22.767], [9.815, 1.986, 21.291], [1.977, 3.734, 22.389], [5.877, 0.215, 18.713], [1.884, 4.545, 15.871], [8.696, 7.238, 20.994], [5.927, 5.486, 22.756], [1.977, 7.235, 22.39], [5.974, 7.234, 20.798], [0.726, 7.238, 20.806], [5.037, 5.473, 19.165], [3.447, 0.238, 20.992], [2.589, 7.57, 17.686], [4.977, 3.002, 13.16], [1.982, 0.235, 22.391], [5.13, 6.648, 16.82], [5.819, 7.321, 18.539], [2.617, 1.898, 15.318], [9.949, 2.032, 19.171], [4.7, 8.971, 15.629], [0.68, 5.49, 22.758], [-0.029, 6.706, 16.954], [8.37, 5.488, 22.809], [4.561, 5.485, 21.281], [3.331, 5.59, 16.747], [5.931, 1.988, 22.753], [4.816, 9.006, 19.198], [9.99, 5.472, 19.163], [6.415, 10.1, 15.716], [10.2, 0.907, 16.873], [8.7, 0.235, 21.0], [0.726, 0.234, 20.81], [5.975, 0.234, 20.8], [8.752, 5.622, 17.363], [9.811, 5.488, 21.285], [3.405, 1.055, 13.179], [5.166, 7.142, 14.877], [6.991, 8.258, 14.482], [10.338, 9.964, 13.052], [10.33, 3.633, 14.013], [7.674, 6.824, 18.377], [2.785, 8.135, 13.203], [0.882, 2.884, 15.541], [2.086, 9.617, 14.42], [6.438, 9.495, 12.759], [2.42, 10.434, 17.477], [6.86, 9.379, 17.586], [2.73, 7.08, 15.186], [8.107, 0.164, 13.131], [5.111, 0.743, 16.879], [0.552, 6.014, 14.688], [4.57, 5.25, 14.63], [7.201, 2.128, 13.586]]}, "run_times": ["melt and quench of 2 cells with the learned potential PET-MAD, 64 runs (162 atoms): 2,331 to 4,431 s each on 4 vCPUs (AMD EPYC, Intel Xeon).", "r²SCAN relaxation, 128 runs (162 atoms): 132 to 919 s each on 16 vCPUs (AMD EPYC, Intel Xeon).", "HSE06 single point, 4 runs (162 atoms): 407 to 680 s each on 16 vCPUs (AMD EPYC, Intel Xeon)."]}